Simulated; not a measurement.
{"formula": "La2Pt3Al4Si", "space_group": "P-4m2", "property": "Bader charges", "method": {"name": "r²SCAN, with Bader's analysis of the density", "program": "our DFT code", "known_error": "In our tests on over 100 crystals, our DFT code's and VASP's mean charges of an element differed by 0.01 e in the median, and by about 0.3 e at most, in perchlorates, where our DFT code's match a calculation with all the electrons."}, "notes": ["Sites are numbered by element in the order of the structure's list, and are given only where an element's atoms differ by 0.05 e or more.", "A Bader charge is not an oxidation state: in a salt it's usually smaller, and in an alloy it also counts how the atoms share the space.", "Our own script averages the atoms' charges, and gives any maximum of the density on a bond between two like atoms of a non-metal or metalloid to those atoms.", "Electrons between the atoms, as in an electride, count as an atom's unless the density has a maximum there.", "The values leave out spin–orbit coupling."], "structure": {"cell": {"a": 4.347, "c": 10.321}, "sites": [["La", "2g", 0, 0.5, 0.2461], ["Pt", "1a", 0, 0, 0], ["Pt", "2g", 0, 0.5, 0.6281], ["Al", "1c", 0.5, 0.5, 0.5], ["Al", "1d", 0, 0, 0.5], ["Al", "2g", 0, 0.5, 0.8683], ["Si", "1b", 0.5, 0.5, 0]], "relaxed_in": "r²SCAN", "starting_structure": "a calculated one from the Alexandria database"}, "values": {"mean_charges_e": {"La": 1.59, "Pt": -2.94, "Al": 1.76, "Si": -1.37}, "charges_of_unlike_sites_e": {"Pt1": -2.33, "Pt2": -3.25}, "mean_basin_volumes_Å3": {"La": 21.3, "Pt": 32.6, "Al": 7.7, "Si": 23.9}}, "ground_state": {"method": "r²SCAN", "program": "our DFT code", "energy_above_hull_meV_per_atom": 74, "magnetic_order": "none"}, "run_times": {"this_property": ["Our DFT code, r²SCAN single point with Bader charges (10 atoms, 432 k-points): 42 s on 4 vCPUs (AMD EPYC)."]}}